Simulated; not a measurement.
{"formula": "SnTaS2", "space_group": "P6_3/mmc", "property": "surface energy and work function", "of": {"face": "(1 0 -1 1)", "terminations": ["half a plane of S, with Sn at 0.46 Å beneath it as cut", "half a plane of S, with S at 0.50 Å and Ta at 0.73 Å beneath it as cut"]}, "method": {"name": "r²SCAN on a slab", "program": "dft", "known_error": "In our r²SCAN tests, work functions were 0.2 eV too low on average and up to 0.7 (37 faces of 16 crystals), and five elements' mean surface energies within 21% of measurement; compounds' are untested."}, "notes": ["The surface stress is rough: in our test on one face of a metal, it went from 0.8 to 1.9 N/m with the mesh and the thickness.", "The cut leaves half of one plane on each side, and a face that ends in a whole plane can have very different values.", "The cut breaks 7.6 Ta–S (2.47 Å), 6.8 Sn–Sn (3.33 Å), 6.8 Ta–Ta (3.33 Å) and 0.8 Sn–S (2.83 Å) bonds per nm², for the two new faces together.", "The slab's two sides differ, so its energy and stress are their means, and any pair of numbers is in the order of the terminations.", "The slab is bare and stoichiometric. A learned potential (PET-OMat) chose its cut and starting positions, from which r²SCAN relaxed it, with its middle held. A reconstruction may have been missed, and no other thickness was tried.", "The values leave out spin–orbit coupling."], "caution": "Some of these results are doubtful; see the notes after them.", "structure": {"cell": {"a": 3.328, "c": 17.516}, "sites": [["Sn", "2a", 0, 0, 0], ["Ta", "2c", "1/3", "2/3", 0.25], ["S", "4e", 0, 0, 0.1615]], "relaxed_in": "r²SCAN", "starting_structure": "a measured one from the Crystallography Open Database", "slab": {"atoms": 64, "thickness_A": 11.4, "surface_cell": {"a": 6.66, "b": 17.83, "gamma": 84.6}}}, "values": {"mean_surface_energy_J_per_m2": 0.92, "work_function_eV": [4.73, 4.46], "mean_tensile_surface_stress_averaged_over_directions_N_per_m": 0.2, "outer_atoms_move_out_from_slab_middle_A": [{"S": 0.1}, {"S": -0.09}]}, "ground_state": {"method": "r²SCAN", "program": "dft", "energy_above_hull_meV_per_atom": 2, "magnetic_order": "none"}, "notes_on_the_results": {"notes": ["Relaxing forms new Ta–S bonds of 2.40 Å in place of severed ones.", "It moves S atoms by up to 2.2 Å, so the values are of a face that has rearranged, and may no longer end as it was cut.", "The final run, on a finer mesh than the relaxation's, leaves forces of up to 0.12 eV/Å, so the moves are rough.", "Another cut of this face gives 1.07 J/m², as the mean of its two sides.", "Another cut of this face gives 1.07 J/m².", "The remaining notes are on the crystal's structure and ground state.", "Spin–orbit coupling takes the ground state's density of states at the Fermi level from 0.25 to 0.31 per eV per atom."]}, "run_times": {"this_property": ["The learned potential PET-OMat, first guess at the structure, which DFT may not use (8 atoms): 6 s on 4 vCPUs (Intel Xeon).", "The learned potential PET-OMat, screening and relaxations of candidate slabs, 3 runs (at most 112 atoms): from 66 s (1 face) to 6.0 min (13 faces) on 16 vCPUs (AMD EPYC), summing to 8.7 min.", "r²SCAN relaxation in a fixed cell (8 atoms, 121 k-points, cell with vacuum, 4 steps): 16 s on 4 vCPUs (AMD EPYC).", "r²SCAN relaxation in a fixed cell, 4 runs (cell with vacuum): from 46 s (32 atoms, 33 k-points, 6 steps) to 9.1 min (64 atoms, 18 k-points, 18 steps) on 16 vCPUs (AMD EPYC), summing to 14 min.", "r²SCAN single point, 4 runs (8 atoms): from 20 s (1,156 k-points) to 1.9 min (1,564 k-points) on 4 vCPUs (AMD EPYC), summing to 4.4 min.", "r²SCAN single point, 6 runs: from 46 s (16 atoms, 828 k-points) to 3.9 min (64 atoms, 36 k-points, cell with vacuum) on 16 vCPUs (AMD EPYC), summing to 11 min.", "Together these used 9.2 vCPU-hours.", "These runs were for 5 cuts of its faces together."]}}